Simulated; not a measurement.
{"material": "amorphous Si₅₅Ta₃₉Y₆ oxide", "family": "silicate, aluminate and oxynitride glasses", "design": {"Al": 0, "Mg": 0, "Sr": 0, "La": 0, "Y": 6, "Sc": 0, "Ta": 39, "Ti": 0, "nitrogen": 0}, "nominal_atomic_percent": {"Si": 17.38, "Ta": 12.32, "Y": 1.9, "O": 68.4}, "method": "A learned potential (a NEP fitted to r²SCAN) cooled 16 melts of about 400 atoms from 3723 K at 7 K/ps in LAMMPS. Anions were kept from pairing in the melts, and any percentage of N in the name is of the anions. The densities and neighbours are the potential's, at 300 K, over the 16 that stayed amorphous. The mean coordination counts the anions around a cation, which lie within 2.1 Å of Si, 2.6 Å of Ta and 3 Å of Y. The neighbours are counted in the same way. The rest are means over small cells, which the potential quenched faster. r²SCAN in the DFT code relaxed the atoms without spin, in a cell whose volume the potential had set, and HSE06 was run on the result. A gap lies between a cell's highest filled and lowest empty levels at Γ, so tail and defect states count. The formation energy is from the elements' crystals and O₂ and N₂ molecules, with no correction. The quench is many orders of magnitude faster than any real melt's, and the glass has no hydrogen or pores, so a deposited film may be denser or lighter. This composition may crystallise or unmix when it is really melted.", "check_against_measurements": {"summary": "This method's density was compared with 56 measurements on bulk silicate, aluminate and oxynitride glasses, of which 23 were new after the potential's last refit. It was 4% low on average and 11% low at worst, in the only glass with Ta, and a change between two glasses was off by 3.7% (root mean square). Only one glass had Ti, and every one with nitrogen also had Mg, Sr, Sc, Y or La. The number density is the same quantity over the known mean mass, so it has the same errors. No deposited film was compared, and nor was any gap, formation energy or coordination number.", "properties": {"density": {"bar": "met", "least_change_taken_as_resolved": "8%"}, "number density": {"bar": "met", "least_change_taken_as_resolved": "8%"}}}, "density_g_per_cm3": {"mean": 4.257, "standard_error": 0.018}, "atoms_per_nm3": {"mean": 64.408, "standard_error": 0.286}, "mean_coordination": {"mean": 4.63, "standard_error": 0.008}, "formation_energy_ev_per_atom": {"mean": -2.979, "standard_error": 0.005}, "r2scan_gap_ev": {"mean": 4.028, "standard_error": 0.043}, "hse06_gap_ev": {"mean": 5.167, "standard_error": 0.045}, "each_glass_density_g_per_cm3": [4.354, 4.207, 4.184, 4.212, 4.28, 4.256, 4.306, 4.09, 4.243, 4.268, 4.189, 4.286, 4.278, 4.241, 4.35, 4.367], "neighbours": {"Si": {"O": {"number": 4.004, "distance_angstrom": 1.626}}, "Ta": {"O": {"number": 5.278, "distance_angstrom": 1.964}}, "Y": {"O": {"number": 6.165, "distance_angstrom": 2.35}}}, "small_cells": {"asked": 6, "relaxed": 6, "with_hse06": 6, "whose_relaxation_ended_early": 0, "with_crystalline_order": 0}, "run_times": ["a learned potential's quench at 7 K/ps in LAMMPS, 4 melts to a run, 4 runs (399 to 402 atoms): 2,657 to 4,252 s each on 4 vCPUs (AMD EPYC, Intel Xeon).", "a learned potential's quench of 6 small cells in LAMMPS (82 atoms): 217 s on 4 vCPUs (AMD EPYC).", "r²SCAN relaxation, 6 runs (76 to 83 atoms): 39 to 100 s each on 16 vCPUs (AMD EPYC, Intel Xeon).", "r²SCAN single point, 6 runs (76 to 83 atoms): 6 to 15 s each on 16 vCPUs (AMD EPYC, Intel Xeon).", "HSE06 single point, 6 runs (76 to 83 atoms): 12 to 42 s each on 16 vCPUs (AMD EPYC)."]}